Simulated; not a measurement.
{"formula": "Na3SbO3", "space_group": "I-43m", "property": "point defect", "of": {"defect": "Sb on Na's site"}, "method": {"name": "r²SCAN supercell at one k-point, searched from several starting structures in PBEsol, relaxed in VASP, given its energies by single points in our DFT code, corrected for its size, and set against HSE06's band edges", "program": "VASP 6.6.1 for the supercells' structures, with our DFT code for their energies, our DFT code for the band edges and the permittivity, and pydefect 0.10.1 for the correction", "known_error": "This sort of defect wasn't checked systematically, but donors' levels deeper than 0.1 eV were 0.4 eV from measured ones on average, and anion vacancies' 0.6 eV; formation energies were 0.5 eV off for Schottky and Frenkel pairs, nearly all in halides, and a like calculation of neutral oxygen vacancies was 0.8 eV off. All those tests but the oxygen vacancies' had VASP's energies for the supercells, and not our DFT code's. The cells weren't relaxed again in our DFT code, which would usually change the energies only slightly. A capture's relaxation and emission peak are more sensitive to that."}, "notes": ["The remaining notes are on the crystal's structure and ground state.", "The gap in r²SCAN is typically 20 to 30% too narrow, by our tests."], "structure": {"cell": {"a": 9.465}, "sites": [["Na", "24g", 0.1216, 0.1216, 0.3972], ["Sb", "8c", 0.3547, 0.3547, 0.3547], ["O", "24g", 0.1304, 0.1304, 0.6486]], "relaxed_in": "r²SCAN", "starting_structure": "a calculated one from the Materials Project"}, "values": {"host_band_gap_eV": 4.08, "stable_charges": [2, 1, 0, -1, -2], "transition_levels": [{"charges": "+2/+1", "above_valence_band_eV": 1.11, "below_conduction_band_eV": 2.97}, {"charges": "+1/0", "above_valence_band_eV": 2.08, "below_conduction_band_eV": 2.0}, {"charges": "0/-1", "above_valence_band_eV": 3.16, "below_conduction_band_eV": 0.93}, {"charges": "-1/-2", "above_valence_band_eV": 3.67, "below_conduction_band_eV": 0.42}], "formation_energy_with_fermi_level_at_valence_band_top_eV": {"+4": null, "+3": -0.56, "+2": -0.87, "+1": 0.24, "0": 2.33, "-1": 5.49, "-2": 9.16}, "formation_energy_with_fermi_level_in_mid_gap_eV": 2.29, "growth_for_these_energies": {"favours_the_defect": "most", "chemical_potentials_from_elements_at_0_K_eV": {"Sb": 0.0, "Na": -1.25}, "in_equilibrium_with": ["elemental Sb", "solid Na₃SbO₄ from the Materials Project"]}, "opposite_growth": {"chemical_potentials_from_elements_at_0_K_eV": {"Sb": -1.56, "Na": -0.62}, "in_equilibrium_with": ["solid Na₂O from the Materials Project", "solid Na₅SbO₅ (structure by analogy)"], "adds_to_formation_energy_eV": 2.18}, "unpaired_electrons": {"+2": 0, "+1": 1, "0": 0, "-1": 1, "-2": 0}, "capture_of_a_carrier": {"charge_before": 0, "captures": "hole", "zero_phonon_line_eV": 2.08, "relaxation_energy_eV": 1.02, "mean_phonon_energy_meV": 34, "huang_rhys_factor": 30.4, "classical_barrier_to_nonradiative_capture_eV": 0.28, "emission_peak_if_radiative_eV": 1.06, "emission_width_at_300_K_eV": 0.58}}, "ground_state": {"method": "r²SCAN", "program": "our DFT code", "energy_above_hull_meV_per_atom": 0, "magnetic_order": "none"}, "notes_on_the_results": {"notes": ["Charges from +4 to −2 were calculated, in a supercell of 56 atoms whose images lie 9.5 Å apart. There, at one mean-value k-point, away from Γ, VASP relaxed 27 defect structures with PBEsol, and then, with r²SCAN, the best at each charge that the defect held. A relaxation stops, often at its first step in the second functional, once it is predicted to gain under 4 meV more in the first or 8 meV in the second, and that gain is counted. One that runs out of steps may have up to 50 meV left. The size correction (after Kumagai and Oba) uses a static permittivity of 6.5.", "Aligned by the mean electrostatic potential, HSE06's valence-band top lies 0.44 eV below r²SCAN's, and its conduction-band bottom 0.24 eV above r²SCAN's, whose gap is 3.40 eV with the supercell's settings. These values leave out spin–orbit coupling, which narrows the ground state's gap by 0.05 eV. Unless it is said below, a deep level stays put while those edges move, so its depth changes by that edge's shift.", "The formation energies and levels are from single points in our DFT code with r²SCAN, at the same k-point, on the structures that VASP relaxed: the perfect cell's and the defect's at charges of +4, +3, +2, +1, 0, −1 and −2. The elements' energies are our DFT code's too, as the chemical potentials are. The structures, the spins, the orbitals that decide which states count and the relaxation that follows a capture are VASP's. So are r²SCAN's own gap and band edges above, and the energy by which the perfect crystal traps a carrier, which therefore compares only roughly with the energies here.", "At a charge of +2, it has 5 O at 2.03 to 2.41 Å, where Na had 5 O at 2.38 to 2.43 Å. At a charge of +1, with one unpaired electron and 47% of the atoms' spin on one Sb, it has 5 O at 1.90 to 2.32 Å, where Na had 5 O at 2.38 to 2.43 Å, and lies 0.4 Å off the site, and one O atom has moved 0.9 Å towards the defect's site. At a charge of 0, it has 4 O at 2.34 to 2.46 Å, where Na had 5 O at 2.38 to 2.43 Å (of which 1 O is now 3.18 Å away), and lies 0.4 Å off the site. At a charge of −1, with one unpaired electron and 35% of the atoms' spin on one Sb, it has 2 O at 2.17 Å, where Na had 5 O at 2.38 to 2.43 Å (of which 3 O are now 2.68 to 3.19 Å away), and lies 0.4 Å off the site. At a charge of −2, it has 2 O at 2.08 Å, where Na had 5 O at 2.38 to 2.43 Å (of which 3 O are now 2.83 to 3.20 Å away), and lies 0.5 Å off the site.", "At a charge of 0 the defect can capture a hole from the valence-band top, which frees 2.08 eV. The atoms then move, by 5.8 amu^½ Å in mass-weighted distance, and give 1.02 eV to phonons, so the emission peaks at 1.06 eV. Of that relaxation, 0.32 eV is the correction for the cell's size, mostly for the ions' polarisation beyond it. The motion and its forces are only those within the cell. By the forces that set off that motion, the phonons' mean energy is 34 meV, and so the Huang–Rhys factor is 30. That makes the band 0.44 eV wide at half its height in the cold, and 0.58 eV at 300 K. The two states' parabolas cross 0.28 eV up, which is the classical barrier to capture without light. Any error in HSE06's gap passes into these energies. Stiff modes rule the phonons' mean energy, so the Huang–Rhys factor is a lower bound. The hole is taken from its band's edge, though by this method it first traps itself in this crystal, by 0.45 eV, which would lower the zero-phonon line by as much. In our tests in GaN, this method's emission peaks were 0.15 to 0.9 eV too low.", "O₂ is taken as no richer than at 1000 K and 1 bar, and all else is at 0 K. With the Fermi level near enough to the valence-band top its energy may be below zero, and if so it would form until it had pushed the Fermi level back.", "The size correction reaches 5.7 eV, so the energy at a charge of +4, +3 and +2 is less sure. By this method, the last electron at a charge of −2 is bound hardly more deeply, if at all, than one that traps itself in the perfect crystal, which gains perhaps 0.51 eV with its self-interaction avoided. So it may belong or pass to the host, and that charge may not be stable. Only the nearest neighbours are listed, so longer bonds may be left out. HSE06 often makes so wide a gap too narrow, by a few tenths of an eV or, in the widest, by over 2 eV, so levels may lie further from one edge or both than is given, and one just inside the true gap may be missed. The edges' error also passes into the formation energies of charged states, and of those with a shallow or localised carrier.", "At one or more charges, the potentials at the distant atoms, on which the correction for the supercell's size is aligned, disagree among themselves. So that correction is unusually uncertain there, and the values that it's likeliest to spoil aren't given."]}, "run_times": {"this_property": ["Our DFT code, HSE06 single point with band energies (28 atoms, 3×3×3 k-mesh, bands at 2 k-points): 69 s on 16 vCPUs (AMD EPYC).", "Our DFT code, r²SCAN single point with band energies (28 atoms, 4×4×4 k-mesh, bands at 4 k-points): 17 s on 4 vCPUs (AMD EPYC).", "Our DFT code, r²SCAN DFPT Γ-point phonons, permittivity and Born charges with their ground state (28 atoms, 3×3×3 k-mesh, further k-points of its own for the field's response): 50 s on 16 vCPUs (AMD EPYC).", "pydefect, finite-size charge corrections, 30 runs: 2 to 3 s each on 4 vCPUs (AMD EPYC), summing to 71 s.", "Our DFT code, r²SCAN single point, 8 runs (56 atoms, 1 k-point): from 14 s to 30 s (spin-polarised, charged cell) on 4 vCPUs (Intel Xeon), summing to 2.7 min.", "Its runs, timed or not, include those on the perfect crystal, and any on an element, but not those behind its hull of competing phases."]}}